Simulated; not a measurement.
{"formula": "TiCrAg", "space_group": "P4/nmm", "property": "Bader charges", "method": {"name": "r²SCAN, with Bader's analysis of the density", "program": "our DFT code", "known_error": "In our tests on over 100 crystals, our DFT code's and VASP's mean charges of an element differed by 0.01 e in the median, and by about 0.3 e at most, in perchlorates, where our DFT code's match a calculation with all the electrons."}, "notes": ["A Bader charge is not an oxidation state: in a salt it's usually smaller, and in an alloy it also counts how the atoms share the space.", "Our own script averages the atoms' charges, and gives any maximum of the density on a bond between two like atoms of a non-metal or metalloid to those atoms.", "Electrons between the atoms, as in an electride, count as an atom's unless the density has a maximum there.", "The remaining notes are on the crystal's structure and ground state.", "r²SCAN puts the magnetic metals Cr, Fe and Co too low in energy beside many of their compounds, so one that has been made can seem unstable, most of all where that element is among its competing phases.", "r²SCAN can give a metal moments that are too large, or that the real one lacks, and can choose the wrong order."], "structure": {"origin_choice": 2, "cell": {"a": 2.924, "c": 11.03}, "sites": [["Ti", "2c", 0.25, 0.25, 0.2195], ["Cr", "2c", 0.25, 0.25, 0.9361], ["Ag", "2c", 0.25, 0.25, 0.5929]], "relaxed_in": "r²SCAN", "starting_structure": "a calculated one from the Alexandria database"}, "values": {"mean_charges_e": {"Ti": 0.99, "Cr": -0.51, "Ag": -0.48}, "mean_basin_volumes_Å3": {"Ti": 12.2, "Cr": 15.3, "Ag": 19.6}}, "ground_state": {"method": "r²SCAN", "program": "our DFT code", "energy_above_hull_meV_per_atom": 46, "magnetic_order": "antiferromagnetic"}, "run_times": {"this_property": ["Our DFT code, r²SCAN single point with Bader charges (6 atoms, 864 k-points, spin-polarised): 1.8 min on 4 vCPUs (AMD EPYC)."]}}